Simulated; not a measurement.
{"material": "KNbO₃/SrZr₀.₅Ge₀.₅O₃ on SrZr₀.₅Ge₀.₅O₃(001)", "family": "junctions of perovskite oxides", "design": {"substrate": "SrZr0.5Ge0.5O3", "face": "001", "first": "KNbO3", "second": "SrZr0.5Ge0.5O3"}, "junction": "KNbO₃/SrZr₀.₅Ge₀.₅O₃ on SrZr₀.₅Ge₀.₅O₃(001)", "structure": "perovskite", "substrate": "SrZr₀.₅Ge₀.₅O₃", "face": "(001)", "method": {"program": "dft", "version": "0.2.0 for most permittivities and relaxations of superlattices", "settings": "PAW at 520 eV. Each layer is relaxed in r²SCAN as a strained bulk crystal. Its band edges are those of a dielectric-dependent hybrid, which is PBE0 with its share of exact exchange set once to the inverse of the layer's electronic permittivity in r²SCAN. r²SCAN adds the shifts from a finer k-mesh and from spin–orbit coupling. The potentials at the atoms of an r²SCAN superlattice line up the two layers, whose middles are held while the interfaces relax, and the barriers are the mean of its two interfaces'."}, "check_against_measurements": {"summary": "The barrier for holes was compared with five measured junctions (Schafranek et al., 2011; Treske et al., 2015; Baniecki et al., 2017; Kim et al., 2019; Hoffmann et al., 2026), which are too few for a verdict. Two of the five are photoemission values that their authors think 0.3 and 0.4 eV too small, and two more junctions were left out since laboratories disagree. Its mean error was 0.58 eV in a value, more than the measured values' mean size of 0.34 eV, and 0.43 eV in a change between two junctions, which beats predicting no change (0.73 eV) only through one of the five. Two barriers calculated as 1.1 eV were measured as 0.16 and 0.30 eV, and one calculated as −0.54 eV as 0.15 eV. HSE06, which hadn't been chosen beforehand, did better on the same five, with 0.37 eV in a value and 0.16 eV in a change. The barrier for electrons did worse than predicting no change, with a mean error of 1.2 eV on six junctions, whose values were derived from valence offsets and gaps, or from tunnelling fits that their authors call underestimates (Kim et al., 2017 and 2019; Cho et al., 2021). Alloys and the gaps are unchecked.", "properties": {"barrier for holes": {"bar": "missed, with too few cases, an error in a change of 0.43 eV, against a bar of 0.35 and 0.73 for predicting no change, and an error in a value of 0.58 eV, against a bar of 0.17", "least_change_taken_as_resolved": "0.75 eV"}}, "failed": {"barrier for electrons": "an error in a change of 0.83 eV, against a bar of 0.13 and 0.27 for predicting no change"}}, "warnings": "An alloy is one small ordered cell, the interfaces are undoped, and the atoms don't vibrate. Whether a layer could be grown, or would relax its strain, separate or take another structure, is untested. Each bulk layer keeps a centre of inversion, so a ferroelectric is calculated unpolarised. The superlattice's free planes can polarise. In five junctions with a titanate, barring their moves in the plane changed the r²SCAN line-up by up to 0.05 eV. Relaxed in the DFT code's r²SCAN, eleven alloys' lattice constants lay from 0.1% below to 0.8% above the interpolated ones, so an alloy's strains can be out by that much. Two B cations in equal amounts are in rock-salt order, whose gap may be far from a random alloy's. The layers share an AO plane at one interface and a BO₂ plane at the other, and the barriers are the mean of the two. Those planes leave no charge even where the cations' valences differ, so any electron gas is left out.", "definitions": "The barrier for electrons is the second layer's conduction edge less the first's, and that for holes is the first's valence edge less the second's. Of the four methods, the last is the result, and the only one that the check against measurements speaks of. The substrate only sets the lattice in the plane. Strain is positive under tension, against a lattice that in an alloy is interpolated linearly between calculated ones.", "barriers_from_the_first_layer_into_the_second_eV": {"r²SCAN": {"electrons": 3.149, "holes": -0.17}, "HSE06": {"electrons": 3.289, "holes": -0.105}, "dielectric-dependent hybrid": {"electrons": 3.476, "holes": 0.298}, "that hybrid with spin–orbit coupling": {"electrons": 3.491, "holes": 0.301}}, "calculated_alignment": "straddling (type I)", "layers": [{"material": "KNbO₃", "is_an_ordered_model_of_an_alloy": false, "strains_along_the_cell_vectors_in_the_plane_percent": [-1.01, -1.01], "principal_strains_in_the_plane_percent": [-1.01, -1.01], "strain_along_the_growth_percent": 0.39, "mean_bonds_A": {"Nb–O": 1.987}, "mean_B_O_B_angles_degrees": {"in the plane": 179.9, "across the plane": 179.9}, "electronic_permittivity_r2scan": 5.68, "share_of_exact_exchange": 0.176, "orbitals_of_the_edges_r2scan": {"valence": {"O 2p": 1.0}, "conduction": {"Nb 4d": 1.0}}, "gap_eV": {"r²SCAN": 1.974, "HSE06": 2.86, "dielectric-dependent hybrid": 2.98, "that hybrid with spin–orbit coupling": 2.935}, "structure_before_relaxing_A": {"symbols": ["O", "O", "O", "O", "O", "O", "O", "O", "O", "O", "O", "O", "Nb", "Nb", "Nb", "Nb", "K", "K", "K", "K"], "cell": [[5.595, 0.0, 0.0], [0.0, 5.595, 0.0], [0.0, 0.0, 8.040753]], "positions": [[1.258875, 1.538625, -0.201047], [4.056375, 1.258875, 0.201047], [1.538625, 4.336125, -0.201047], [4.336125, 4.056375, 0.201047], [0.27971, 0.0, 2.010188], [2.51779, 2.7975, 2.010188], [1.258875, 1.538625, 4.221424], [4.056375, 1.258875, 3.819329], [1.538625, 4.336125, 4.221424], [4.336125, 4.056375, 3.819329], [-0.27971, 0.0, 6.030565], [3.07721, 2.7975, 6.030565], [0.0, 0.0, 0.0], [2.7975, 2.7975, 0.0], [0.0, 0.0, 4.020376], [2.7975, 2.7975, 4.020376], [2.7975, 0.0, 2.010188], [0.0, 2.7975, 2.010188], [2.7975, 0.0, 6.030565], [0.0, 2.7975, 6.030565]]}, "structure_after_relaxing_A": {"symbols": ["O", "O", "O", "O", "O", "O", "O", "O", "O", "O", "O", "O", "Nb", "Nb", "Nb", "Nb", "K", "K", "K", "K"], "cell": [[5.595, 0.0, 0.0], [0.0, 5.595, 0.0], [0.0, 0.0, 8.023109]], "positions": [[1.398012, 1.399478, 8.022276], [4.195512, 1.398022, 0.000833], [1.399488, 4.196978, 8.022276], [4.196988, 4.195522, 0.000833], [0.00097, 0.000119, 2.005777], [2.79653, 2.797619, 2.005777], [1.398012, 1.399478, 4.012387], [4.195512, 1.398022, 4.010721], [1.399488, 4.196978, 4.012387], [4.196988, 4.195522, 4.010721], [5.59403, -0.000119, 6.017331], [2.79847, 2.797381, 6.017331], [0.0, 0.0, 0.0], [2.7975, 2.7975, 0.0], [0.0, 0.0, 4.011554], [2.7975, 2.7975, 4.011554], [2.797458, -3.5e-05, 2.005777], [4.2e-05, 2.797465, 2.005777], [2.797542, 3.5e-05, 6.017331], [-4.2e-05, 2.797535, 6.017331]]}}, {"material": "SrZr₀.₅Ge₀.₅O₃", "is_an_ordered_model_of_an_alloy": true, "strains_along_the_cell_vectors_in_the_plane_percent": [0.0, 0.0], "principal_strains_in_the_plane_percent": [0.0, 0.0], "strain_along_the_growth_percent": 0.23, "mean_bonds_A": {"Zr–O": 2.075, "Ge–O": 1.899}, "mean_B_O_B_angles_degrees": {"in the plane": 169.6, "across the plane": 172.4}, "electronic_permittivity_r2scan": 4.1, "share_of_exact_exchange": 0.244, "orbitals_of_the_edges_r2scan": {"valence": {"O 2p": 0.998}, "conduction": {"O 2p": 0.162, "Zr 4d": 0.835}}, "gap_eV": {"r²SCAN": 4.952, "HSE06": 6.044, "dielectric-dependent hybrid": 6.753, "that hybrid with spin–orbit coupling": 6.727}, "structure_before_relaxing_A": {"symbols": ["O", "O", "O", "O", "O", "O", "O", "O", "O", "O", "O", "O", "Zr", "Ge", "Ge", "Zr", "Sr", "Sr", "Sr", "Sr"], "cell": [[5.595, 0.0, 0.0], [0.0, 5.595, 0.0], [0.0, 0.0, 7.913]], "positions": [[1.258875, 1.538625, -0.197813], [4.056375, 1.258875, 0.197813], [1.538625, 4.336125, -0.197813], [4.336125, 4.056375, 0.197813], [0.279767, 0.0, 1.97825], [2.517733, 2.7975, 1.97825], [1.538625, 1.258875, 4.154313], [4.336125, 1.538625, 3.758687], [1.258875, 4.056375, 4.154313], [4.056375, 4.336125, 3.758687], [-0.279767, 0.0, 5.93475], [3.077267, 2.7975, 5.93475], [0.0, 0.0, 0.0], [2.7975, 2.7975, 0.0], [0.0, 0.0, 3.9565], [2.7975, 2.7975, 3.9565], [2.7975, 0.0, 1.97825], [0.0, 2.7975, 1.97825], [2.7975, 0.0, 5.93475], [0.0, 2.7975, 5.93475]]}, "structure_after_relaxing_A": {"symbols": ["O", "O", "O", "O", "O", "O", "O", "O", "O", "O", "O", "O", "Zr", "Ge", "Ge", "Zr", "Sr", "Sr", "Sr", "Sr"], "cell": [[5.595, 0.0, 0.0], [0.0, 5.595, 0.0], [0.002592, -0.02548, 7.931558]], "positions": [[1.354891, 1.545207, 7.841261], [4.023203, 1.350828, 0.09293], [1.574389, 4.218692, 7.838628], [4.242701, 4.024313, 0.090297], [0.131788, -0.014733, 2.070738], [2.667008, 2.799493, 1.895041], [1.446497, 1.214073, 4.056076], [4.370593, 1.433932, 3.872849], [1.226999, 4.135588, 4.058709], [4.151095, 4.355447, 3.875482], [5.465804, -0.010747, 5.860821], [2.930584, 2.770027, 6.036517], [-0.0, -0.0, 0.0], [2.7975, 2.7975, -0.0], [0.001296, -0.01274, 3.965779], [2.798796, 2.78476, 3.965779], [2.79585, -0.010638, 1.982123], [0.002946, 2.795398, 1.983656], [2.801742, -0.014842, 5.949436], [-0.000354, 2.774122, 5.947902]]}}], "superlattice": {"thicknesses_A": {"KNbO₃": 22.1, "SrZr₀.₅Ge₀.₅O₃": 25.8}, "atoms_held": [1, 3, 6, 8, 11, 14, 17, 20, 23, 26, 29, 31, 34, 36, 39, 42, 45, 48, 51, 53, 56, 59, 63, 66, 70, 73, 76, 79, 82, 85, 89, 92, 95, 98, 102, 105, 108, 111, 115, 118], "structure_before_relaxing_A": {"symbols": ["O", "O", "O", "O", "O", "O", "O", "O", "O", "O", "O", "O", "O", "O", "O", "O", "O", "O", "O", "O", "O", "O", "O", "O", "O", "O", "O", "O", "O", "O", "O", "O", "O", "Nb", "Nb", "Nb", "Nb", "Nb", "Nb", "Nb", "Nb", "Nb", "Nb", "Nb", "K", "K", "K", "K", "K", "K", "K", "K", "K", "K", "K", "O", "O", "O", "O", "O", "O", "O", "O", "O", "O", "O", "O", "O", "O", "O", "O", "O", "O", "O", "O", "O", "O", "O", "O", "O", "O", "O", "O", "O", "O", "O", "O", "O", "O", "O", "O", "O", "O", "O", "Zr", "Zr", "Zr", "Ge", "Ge", "Ge", "Ge", "Ge", "Ge", "Ge", "Zr", "Zr", "Zr", "Sr", "Sr", "Sr", "Sr", "Sr", "Sr", "Sr", "Sr", "Sr", "Sr", "Sr", "Sr", "Sr"], "cell": [[5.595, 0.0, 0.0], [0.0, 5.595, 0.0], [0.008424, -0.08281, 47.841113]], "positions": [[1.406436, 1.316668, 47.840281], [1.398012, 1.399478, 8.022276], [1.398012, 1.399478, 16.045385], [4.195512, 1.398022, 8.023942], [4.195512, 1.398022, 16.047051], [1.407912, 4.114168, 47.840281], [1.399488, 4.196978, 8.022276], [1.399488, 4.196978, 16.045385], [4.196988, 4.195522, 8.023942], [4.196988, 4.195522, 16.047051], [0.00097, 0.000119, 2.005777], [5.59597, 0.000119, 10.028886], [5.59597, 0.000119, 18.051995], [2.79653, 2.797619, 2.005777], [2.79653, 2.797619, 10.028886], [2.79653, 2.797619, 18.051995], [1.398012, 1.399478, 4.012387], [1.398012, 1.399478, 12.035496], [1.398012, 1.399478, 20.058605], [4.195512, 1.398022, 4.010721], [4.195512, 1.398022, 12.03383], [4.195512, 1.398022, 20.056939], [1.399488, 4.196978, 4.012387], [1.399488, 4.196978, 12.035496], [1.399488, 4.196978, 20.058605], [4.196988, 4.195522, 4.010721], [4.196988, 4.195522, 12.03383], [4.196988, 4.195522, 20.056939], [5.59403, -0.000119, 6.017331], [5.59403, -0.000119, 14.04044], [2.79847, 2.797381, 6.017331], [2.79847, 2.797381, 14.04044], [2.79847, 2.797381, 22.063549], [-0.0, -0.0, 0.0], [5.595, -0.0, 8.023109], [5.595, -0.0, 16.046218], [2.7975, 2.7975, 8.023109], [2.7975, 2.7975, 16.046218], [5.595, -0.0, 4.011554], [5.595, -0.0, 12.034663], [5.595, -0.0, 20.057772], [2.7975, 2.7975, 4.011554], [2.7975, 2.7975, 12.034663], [2.7975, 2.7975, 20.057772], [2.797458, -3.5e-05, 2.005777], [2.797458, -3.5e-05, 10.028886], [2.797458, -3.5e-05, 18.051995], [5.595042, 2.797465, 2.005777], [5.595042, 2.797465, 10.028886], [5.595042, 2.797465, 18.051995], [2.797542, 3.5e-05, 6.017331], [2.797542, 3.5e-05, 14.04044], [5.594958, 2.797535, 6.017331], [5.594958, 2.797535, 14.04044], [5.594958, 2.797535, 22.063549], [1.352947, 1.564317, 23.956142], [1.355539, 1.538837, 31.8877], [1.358131, 1.513357, 39.819258], [4.023851, 1.344458, 24.139369], [4.026443, 1.318978, 32.070927], [4.029035, 1.293498, 40.002485], [4.023203, 1.350828, 0.09293], [1.572445, 4.237802, 23.953509], [1.575037, 4.212322, 31.885067], [1.577629, 4.186842, 39.816625], [4.243349, 4.017943, 24.136736], [4.245941, 3.992463, 32.068294], [4.248533, 3.966983, 39.999852], [4.242701, 4.024313, 0.090297], [0.132436, -0.021103, 26.117177], [0.135028, -0.046583, 34.048735], [0.13762, -0.072063, 41.980293], [2.667656, 2.793123, 25.94148], [2.670248, 2.767643, 33.873038], [2.67284, 2.742163, 41.804596], [1.447145, 1.207703, 28.102515], [1.449737, 1.182223, 36.034073], [1.452329, 1.156743, 43.965631], [4.371241, 1.427562, 27.919288], [4.373833, 1.402082, 35.850846], [4.376425, 1.376602, 43.782404], [1.227647, 4.129218, 28.105148], [1.230239, 4.103738, 36.036706], [1.232831, 4.078258, 43.968264], [4.151743, 4.349077, 27.921921], [4.154335, 4.323597, 35.853479], [4.156927, 4.298117, 43.785037], [5.46386, 0.008363, 21.975702], [5.466452, -0.017117, 29.90726], [5.469044, -0.042597, 37.838818], [5.471636, -0.068077, 45.770376], [2.931232, 2.763657, 30.082956], [2.933824, 2.738177, 38.014514], [2.936416, 2.712697, 45.946072], [5.595648, -0.00637, 24.046439], [5.59824, -0.03185, 31.977997], [5.600832, -0.05733, 39.909555], [2.798148, 2.79113, 24.046439], [2.80074, 2.76565, 31.977997], [2.803332, 2.74017, 39.909555], [2.7975, 2.7975, -0.0], [5.596944, -0.01911, 28.012218], [5.599536, -0.04459, 35.943776], [5.602128, -0.07007, 43.875334], [2.799444, 2.77839, 28.012218], [2.802036, 2.75291, 35.943776], [2.804628, 2.72743, 43.875334], [2.796498, -0.017008, 26.028562], [2.79909, -0.042488, 33.96012], [2.801682, -0.067968, 41.891678], [5.598594, 2.789028, 26.030095], [0.006186, 2.763548, 33.961653], [0.008778, 2.738068, 41.893211], [2.799798, 0.004268, 22.064317], [2.80239, -0.021212, 29.995875], [2.804982, -0.046692, 37.927433], [2.807574, -0.072172, 45.858991], [5.595294, 2.767752, 29.994341], [5.597886, 2.742272, 37.925899], [5.600478, 2.716792, 45.857457]]}, "structure_after_relaxing_A": {"symbols": ["O", "O", "O", "O", "O", "O", "O", "O", "O", "O", "O", "O", "O", "O", "O", "O", "O", "O", "O", "O", "O", "O", "O", "O", "O", "O", "O", "O", "O", "O", "O", "O", "O", "Nb", "Nb", "Nb", "Nb", "Nb", "Nb", "Nb", "Nb", "Nb", "Nb", "Nb", "K", "K", "K", "K", "K", "K", "K", "K", "K", "K", "K", "O", "O", "O", "O", "O", "O", "O", "O", "O", "O", "O", "O", "O", "O", "O", "O", "O", "O", "O", "O", "O", "O", "O", "O", "O", "O", "O", "O", "O", "O", "O", "O", "O", "O", "O", "O", "O", "O", "O", "Zr", "Zr", "Zr", "Ge", "Ge", "Ge", "Ge", "Ge", "Ge", "Ge", "Zr", "Zr", "Zr", "Sr", "Sr", "Sr", "Sr", "Sr", "Sr", "Sr", "Sr", "Sr", "Sr", "Sr", "Sr", "Sr"], "cell": [[5.595, 0.0, 0.0], [0.0, 5.595, 0.0], [0.008424, -0.08281, 47.841113]], "positions": [[1.423597, 1.346332, 47.779656], [1.398012, 1.399478, 8.022276], [1.43425, 1.386616, 16.043849], [4.195512, 1.398022, 8.023942], [4.236762, 1.405073, 16.049188], [1.434303, 4.104884, 47.780074], [1.399488, 4.196978, 8.022276], [1.434777, 4.206428, 16.043507], [4.196988, 4.195522, 8.023942], [4.237163, 4.186519, 16.048792], [-0.000466, 0.003148, 1.988627], [5.59597, 0.000119, 10.028886], [5.610432, -0.003556, 18.046571], [2.784555, 2.800737, 1.952573], [2.79653, 2.797619, 10.028886], [2.795164, 2.79519, 18.049453], [1.357777, 1.406479, 3.994846], [1.398012, 1.399478, 12.035496], [1.401833, 1.383685, 20.096938], [4.159472, 1.390344, 3.985822], [4.195512, 1.398022, 12.03383], [4.156873, 1.371829, 20.052318], [1.356513, 4.190358, 3.994296], [1.399488, 4.196978, 12.035496], [1.392211, 4.193958, 20.096123], [4.157953, 4.209488, 3.986184], [4.196988, 4.195522, 12.03383], [4.145603, 4.226216, 20.056752], [5.583613, 0.001089, 6.009416], [5.59403, -0.000119, 14.04044], [2.794207, 2.798538, 6.00246], [2.79847, 2.797381, 14.04044], [2.842948, 2.788986, 22.051547], [-0.006672, 0.003731, 0.047023], [5.595, -0.0, 8.023109], [5.518311, -0.001518, 16.02223], [2.7975, 2.7975, 8.023109], [2.718176, 2.796055, 16.06722], [5.676802, 0.002028, 4.030308], [5.595, 0.0, 12.034663], [5.665312, -0.005253, 20.023314], [2.879786, 2.799584, 3.940242], [2.7975, 2.7975, 12.034663], [2.871521, 2.792926, 20.105946], [2.810641, 0.002291, 1.96437], [2.797458, -3.5e-05, 10.028886], [2.801599, -0.00256, 18.036002], [5.615463, 2.799349, 1.964361], [5.595042, 2.797465, 10.028886], [5.594279, 2.794341, 18.050719], [2.814892, 0.000796, 6.009377], [2.797542, 3.5e-05, 14.04044], [5.608618, 2.798707, 6.009696], [5.594958, 2.797535, 14.04044], [5.622111, 2.792702, 22.113268], [1.484845, 1.448245, 24.016733], [1.355539, 1.538837, 31.8877], [1.346613, 1.528475, 39.852262], [4.103451, 1.422307, 24.113818], [4.026443, 1.318978, 32.070927], [4.01335, 1.272794, 40.003295], [4.171448, 1.418339, -0.027957], [1.521935, 4.168078, 24.009517], [1.575037, 4.212322, 31.885067], [1.598922, 4.200214, 39.851618], [4.13768, 4.123313, 24.114956], [4.245941, 3.992463, 32.068294], [4.272097, 3.944397, 40.001396], [4.184659, 4.174532, -0.027164], [0.101763, -0.023705, 26.128059], [0.135028, -0.046583, 34.048735], [0.090657, -0.068023, 42.006795], [2.711157, 2.787565, 25.958431], [2.670248, 2.767643, 33.873038], [2.716232, 2.739776, 41.8404], [1.452717, 1.205456, 28.095916], [1.449737, 1.182223, 36.034073], [1.463019, 1.143005, 43.969711], [4.38136, 1.437156, 27.937858], [4.373833, 1.402082, 35.850846], [4.388283, 1.377731, 43.879732], [1.224631, 4.128, 28.097048], [1.230239, 4.103738, 36.036706], [1.225692, 4.070981, 43.969364], [4.14825, 4.358, 27.946584], [4.154335, 4.323597, 35.853479], [4.156971, 4.304845, 43.878792], [5.521797, -0.004906, 21.974666], [5.478812, -0.01547, 29.912607], [5.469044, -0.042597, 37.838818], [5.557787, -0.071136, 45.855527], [2.926558, 2.763124, 30.088453], [2.933824, 2.738177, 38.014514], [2.844195, 2.724451, 46.002952], [5.616417, -0.006436, 24.071865], [5.59824, -0.03185, 31.977997], [5.599501, -0.059879, 39.923319], [2.803263, 2.79107, 24.069828], [2.80074, 2.76565, 31.977997], [2.810983, 2.737252, 39.924983], [2.798782, 2.80137, 0.051817], [5.596813, -0.015424, 28.022532], [5.599536, -0.04459, 35.943776], [5.609311, -0.072452, 43.915861], [2.804041, 2.782857, 28.020373], [2.802036, 2.75291, 35.943776], [2.802764, 2.724756, 43.922843], [2.805187, -0.002709, 26.03056], [2.79909, -0.042488, 33.96012], [2.804557, -0.074831, 41.927332], [5.599388, 2.79949, 26.015675], [0.006186, 2.763548, 33.961653], [0.011425, 2.729928, 41.928117], [2.8415, -0.004255, 22.156747], [2.802614, -0.018281, 29.998017], [2.804982, -0.046692, 37.927433], [2.806772, -0.082409, 45.940008], [5.596393, 2.769545, 29.994026], [5.597886, 2.742272, 37.925899], [5.604187, 2.712136, 45.939661]]}}, "run_times": ["r²SCAN relaxation of a strained layer in the DFT code, 4 runs (20 atoms): 30 to 99 s each on 16 vCPUs (Intel Xeon).", "r²SCAN bands and permittivity of a strained layer in the DFT code, 2 runs (20 atoms): 52 to 128 s each on 16 vCPUs (AMD EPYC).", "r²SCAN, HSE06, dielectric-dependent hybrid and spin–orbit levels of a strained layer in the DFT code, 2 runs (20 atoms): 162 to 259 s each on 16 vCPUs (Intel Xeon).", "r²SCAN relaxation of the superlattice (120 atoms): 485 s on 16 vCPUs (Intel Xeon)."]}